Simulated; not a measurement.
{"formula": "Mg2In8Al", "space_group": "P4/mmm", "property": "optical response and colour of a metal", "method": {"name": "r²SCAN", "program": "dft", "known_error": "In our tests on 21 metals, its reflectance near 633 nm missed the measured one by 4 percentage points in the median, but by 19 to 28 in copper, TiN and AuAl₂, and in an earlier test by 38 in VN."}, "notes": ["The spectrum is that of independent particles, without local fields or spin–orbit coupling. The free electrons' damping isn't calculated, but taken as 0.1 eV. The transitions between bands are smeared by 0.1 eV, and their lifetimes, which would smooth peaks and dips, are left out.", "A reflectance is a flat surface's at normal incidence, and the colour is that of its mirror reflection in daylight. They and ε are means over polarisations. The film is free-standing and has that mean ε, and the sunlight is AM1.5G. The sphere is far smaller than the wavelength, and a value for a range is a mean over photon energy.", "The lowest plasmon is taken as the first energy at which ε₁ rises through zero with an ε₂ under 2, or under 5 if that zero is sharp. The strongest peak of energy loss can lie far higher. Over 8 eV ε₁ often grazes zero, so the plasmon can be many eV wide, and another zero could have counted. Its energy hasn't been tested against measurement."], "structure": {"cell": {"a": 4.568, "c": 12.922}, "sites": [["Mg", "2g", 0, 0, 0.3252], ["In", "2e", 0, 0.5, 0.5], ["In", "2h", 0.5, 0.5, 0.3172], ["In", "4i", 0, 0.5, 0.1416], ["Al", "1a", 0, 0, 0]], "relaxed_in": "r²SCAN", "starting_structure": "a calculated one from the Alexandria database"}, "values": {"unscreened_plasma_energy_of_free_electrons_eV": 7.62, "least_unscreened_plasma_energy_over_polarisations_eV": 7.12, "polarisation_of_plasmon_and_onset": "none, as they are those of the mean ε", "lowest_plasmon_eV": 11.47, "interband_onset_eV": null, "reflectance_percent": {"450 nm": 88, "550 nm": 87, "633 nm": 87, "650 nm": 87}, "permittivity_at_633_nm": {"ε1": -39, "ε2": 20}, "interband_ε2": {"0.5 eV": 158, "0.75 eV": 116, "1 eV": 69, "1.25 eV": 54, "1.5 eV": 38, "2 eV": 18, "3 eV": 5.3, "5 eV": 1.1}, "plasmonic_quality_−ε1/ε2_at_633_nm": 1.9, "colour_CIELAB": {"L*": 95, "a*": 0, "b*": 0, "C*": 0}, "sunlight_absorbed_by_an_opaque_piece_percent": 13, "daylight_through_a_10_nm_film_percent": 14, "width_of_hyperbolic_range_eV": 0.0, "absorption_of_a_small_sphere_in_water_um2_per_um3": {"400 to 700 nm": 4.5, "700 to 1350 nm": 1.2}, "mean_interband_ε2_from_800_to_2500_nm": 81}, "ground_state": {"method": "r²SCAN", "program": "dft", "energy_above_hull_meV_per_atom": 52, "magnetic_order": "none"}, "notes_on_the_results": {"notes": ["The free electrons' plasma energy is 7.62 eV (7.9 across c and 7.1 along c). With the transitions between bands, the lowest plasmon lies at 11.47 eV, where the mean ε₁ rises through zero and ε₂, with the free electrons' part, is 0.08.", "The mean ε₂ of the transitions between bands is already over 1 at 0.3 eV, the lowest energy that is looked at, so no onset is given. A clear window, in which it stays under 1 just above the plasmon, is looked for only where the plasmon lies under 5 eV.", "The absorption of a small sphere of it in water has no strong, clear peak between 0.5 and 5 eV, but rises to 86 μm² per μm³ by 5 eV. The sphere's plasmon needs ε₁ near −3.5 and a small ε₂."]}, "run_times": {"this_property": ["r²SCAN single point with independent-particle optics (11 atoms, 256 k-points, 128-point k-mesh for the optics, 143 bands, k·p interpolation between the k-points): 2.5 min on 4 vCPUs (AMD EPYC)."]}}